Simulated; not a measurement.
{"formula": "HgP2", "space_group": "P-3m1", "property": "refractive index and optical absorption", "method": {"name": "r²SCAN+rVV10 by independent particles, moved to HSE06's gap, without excitons, local fields, phonons or spin–orbit coupling", "program": "dft", "known_error": "In our test on PbTe, whose gap spin–orbit coupling nearly closes, this method falsely made it a solar cell of 28% efficiency."}, "notes": ["Local fields would lower the index and the absorption most for light polarised perpendicular to its layers. In our tests on four layered semiconductors, that index less the one within the layers was 0.2 to 0.6 too high, so a large birefringence may be half the real one, and a small one many times too small or of the wrong sign. If p, d or f levels of Hg form a band edge, spin–orbit coupling mixes them, which can shrink the spread between polarisations."], "caution": "Some of these results are doubtful; see the notes after them.", "structure": {"cell": {"a": 3.263, "c": 7.433}, "sites": [["Hg", "1a", 0, 0, 0], ["P", "2d", "1/3", "2/3", 0.4174]], "relaxed_in": "r²SCAN+rVV10", "starting_structure": "a calculated one from the Alexandria database"}, "values": {"refractive_index_at_long_wavelengths": 4.41, "electronic_permittivity": 19.5, "refractive_index_at_589_nm": 3.41, "refractive_index_at_589_nm_by_polarisation": {"across c": 3.52, "along c": 3.18}, "birefringence_at_long_wavelengths": 0.949, "birefringence_at_589_nm": 0.338, "abbe_number": null, "onset_of_direct_absorption_at_1_per_μm_eV": 0.64, "onset_above_band_gap_eV": 0.5, "onset_of_direct_absorption_at_10_per_μm_eV": 1.08, "direct_absorption_at_589_nm_per_μm": 32, "efficiency_of_an_ideal_solar_cell_0.5_μm_thick_by_direct_absorption_percent": 0.4}, "ground_state": {"method": "r²SCAN+rVV10", "program": "dft", "energy_above_hull_meV_per_atom": 43, "magnetic_order": "none"}, "notes_on_the_results": {"notes": ["Spin–orbit coupling takes much of HSE06's gap, so this spectrum, which lacks it, may be far from the real one.", "Every transition is moved up by 0.05 eV, which makes the least direct gap 0.52 eV, as in HSE06. The band gap in HSE06 is 0.14 eV, and without phonons nothing is absorbed between the two.", "The transition across r²SCAN+rVV10's least direct gap, at K, is allowed: its Kane energy 2|p|²/m is 1.47 eV, as a mean over polarisations (0.00 across c and 4.4 along c).", "Some polarisation reaches 1 per μm at 0.53 eV, and at 0.77 eV all of them do, a spread of 0.24 eV. By axis, it is first reached at 0.77 eV across c and 0.53 eV along c.", "Up to 8 eV, the mean ε₂, smoothed, has peaks of 24 at 1.3 eV, 13 at 2.5 eV and 19 at 4.4 eV.", "Light of 589 nm lies above the direct gap, so the index there is the real part of a complex one, which we haven't tested and which can change fast with the wavelength. The mean index doesn't rise from 656 nm to 486, where it is 3.45 and 3.27, so it has no Abbe number.", "Sunlight (AM1.5G) offers 69.0 mA/cm² above the band gap of 0.14 eV, of which a film 500 nm thick on a mirror, with no reflection at its front, absorbs 62.1 by direct transitions. With only the radiative loss of a perfect absorber with that gap, a film's efficiency would be 0.4%.", "Spin–orbit coupling, which is left out, leaves little or no band gap, and may move the onsets too. A solar cell's efficiency could be far from this one.", "The onsets share the error of HSE06's gap. In our tests on 27 semiconductors to which it gave under 1 eV, HSE06 missed the measured gap by 0.2 eV on average.", "The remaining notes are on the crystal's structure and ground state.", "Another structure of this formula, one built by analogy with a form of CdP₂, in space group Pna2_1, lies 39 meV per atom below the crystal.", "In r²SCAN+rVV10, a gap as narrow as this crystal's is often half the real one, or less."]}, "run_times": {"this_property": ["HSE06 single point with band energies, 2 runs (3 atoms, 243 k-points): 11 s (bands at 5 k-points) and 14 s (bands at 3 k-points) on 16 vCPUs (AMD EPYC).", "r²SCAN+rVV10 single point with independent-particle optics, 2 runs (3 atoms, 605 k-points): 7 s (1 k-point for the optics, 5 empty bands) and 36 s (14 empty bands) on 4 vCPUs (AMD EPYC).", "Together these used 9.5 vCPU-minutes."]}}